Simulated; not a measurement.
{"formula": "YPd2F11", "space_group": "I4/mcm", "property": "relaxed structure and formation energy", "method": {"name": "r²SCAN", "program": "dft", "known_error": "On oxides and halides in our tests, it missed measured formation enthalpies by 0.07 eV per atom and volumes by 1% on average. Its competing phases and elements may have used any of our builds. Put on one zero, their energies agreed within 0.13 meV per atom in nine of ten, but about one magnetic run in fifty ended in another state."}, "notes": ["A learned potential took the relaxation's first steps, and DFT finished it. No distortion of lower symmetry was looked for, except any that an order of spins or orbitals brings, so the crystal may be unstable against one.", "The hull is built from a list of measured and predicted phases of these elements, in the same method. Most of those were relaxed by a learned potential and then loosely by DFT, which in a few left the potential's cell as it was.", "In our tests the cohesive energies of 22 transition metals missed by 0.4 eV per atom on average, and a compound carries its elements' errors in proportion.", "A label such as F1 counts that element's sites, in the structure's order.", "The formation energy is relative to hcp Y (ferromagnetic in r²SCAN, unlike the real metal; the moments lower that metal by about 40 meV per Y atom), fcc Pd (ferromagnetic in r²SCAN, unlike the real metal; the moments lower that metal by about 10 meV per Pd atom) and F₂ molecules.", "Our list of phases has no other structure of this formula, so none was compared.", "In our tests on compounds of Rh, Ir, Pd, Pt or Au with oxygen or a halogen, the gap in r²SCAN was typically 30 to 50% narrower than HSE06's, which may itself be too wide."], "structure": {"cell": {"a": 8.67, "c": 10.155}, "sites": [["Y", "4a", 0, 0, 0.25], ["Pd", "8h", 0.1661, 0.6661, 0], ["F", "4d", 0, 0.5, 0], ["F", "8h", 0.3153, 0.8153, 0], ["F", "32m", 0.0613, 0.2172, 0.3661]], "relaxed_in": "r²SCAN", "before_relaxation": {"source": "a calculated one from the Alexandria database", "space_group": "I4/mcm", "cell": {"a": 8.806, "c": 10.294}, "sites": [["Y", "4a", 0, 0, 0.25], ["Pd", "8h", 0.1676, 0.6676, 0], ["F", "4d", 0, 0.5, 0], ["F", "8h", 0.3178, 0.8178, 0], ["F", "32m", 0.0619, 0.2164, 0.3651]]}}, "values": {"formation_energy_eV_per_atom": -2.229, "energy_above_hull_meV_per_atom": 52, "cohesive_energy_eV_per_atom": 3.8, "band_gap_eV": 1.6, "gap_is_direct": false, "least_direct_gap_eV": 1.67, "density_g_per_cm3": 4.44, "volume_Å3_per_atom": 13.63, "magnetic_order": "none", "dimensions_of_bonding": 3, "is_polar": false, "nearest_neighbours_Å": {"Pd–F": 1.83, "Y–F": 2.28}, "neighbours": {"Y": "8 F at 2.28 Å", "Pd": "6 F (1 at 1.83, 4 at 1.92 and 1 at 2.04 Å) [PdF₆ octahedron, uneven bonds]", "F1": "2 Pd at 2.04 Å (180° apart)", "F2": "1 Pd at 1.83 Å", "F3": "1 Pd at 1.92 Å and 1 Y at 2.28 Å"}, "lowest_mixture_of_other_formulas": [{"formula": "YPdF7", "space_group": "P2_1/c", "share_of_atoms": 0.643, "formation_energy_eV_per_atom": -2.791, "structure_is_by_analogy": true}, {"formula": "PdF4", "space_group": "I4_1md", "share_of_atoms": 0.357, "formation_energy_eV_per_atom": -1.362, "structure_is_from": "the Materials Project"}], "energy_above_that_mixture_meV_per_atom": 52}, "notes_on_the_results": {"notes": ["Through its 8 F, Y shares corners with 8 Pd. Through its 6 F, Pd shares corners with 4 Y and 1 Pd (Pd–F–Pd 180°).", "No moments survive from a start with parallel spins.", "The band gap is indirect, from Γ to the zone-boundary point k = (0, 0, 1). The least direct gap lies at the zone-boundary point k = (0, 0, 1). Here k is in the reciprocal axes of the conventional cell."]}, "run_times": {"relaxation_and_ground_state": ["The learned potential PET-MAD, first guess at the structure, which DFT may not use (28 atoms): 15 s on 4 vCPUs (AMD EPYC).", "r²SCAN single point, 2 runs (28 atoms): 17 s (3×3×3 k-mesh, spin-polarised) and 18 s (5×5×5 k-mesh) on 4 vCPUs (AMD EPYC).", "r²SCAN relaxation (28 atoms, 3×3×3 k-mesh, 4 steps): 9 s on 16 vCPUs (AMD EPYC).", "r²SCAN single point with band energies (28 atoms, 3×3×3 k-mesh, bands at 22 k-points): 8 s on 16 vCPUs (AMD EPYC).", "r²SCAN single point with band energies (28 atoms, 3×3×3 k-mesh, bands at 12 k-points): 13 s on 4 vCPUs (AMD EPYC).", "Together these used 8.7 vCPU-minutes."]}}